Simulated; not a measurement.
{"material": "amorphous Ti₀.₉Si₀.₁O₂ on 3C-SiC", "family": "amorphous insulators on silicon, germanium and other cubic channels", "design": {"channel": "3C-SiC", "host": "Ti", "guest": "Si", "share": 0.1, "nitrogen": 0}, "what": "one cell of amorphous Ti₀.₉Si₀.₁O₂", "formula": "Ti32O72Si4", "method": "Quenched from the melt with the learned potential PET-MAD, which also gave the vibrations, and relaxed with its cell in r²SCAN (our DFT code). The gap with vibrations is from one snapshot, so its difference from the gap at rest is noisy. A gap is at Γ. It passes over one filled level for every 20 anions, and up to as many empty ones that are spread over fewer than ten atoms. The number of empty levels that are passed over is 3 in r²SCAN, 1 in HSE06, and in dielectric-dependent PBE0 1 at rest and 1 in the snapshot. So those four gaps may not all end on the same level. With 1 empty level passed over in each, and the same filled ones, the gaps would be 3.59, 4.83, 5.58 and 5.30 eV. Our DFT code is version 0.2.0, and VASP is version 6.6.1, in our patched build r10. PET-MAD gives forces in two ways, as the gradient of its energy and by a quicker direct prediction, which needn't agree with it. This cell was quenched with the gradient, and the glasses in the method's own check against measurements with the direct forces. The optical permittivity is from r²SCAN in VASP.", "check_against_measurements": {"summary": "This method failed its check, against internal photoemission from one group on 12 channels and photoemission from seven groups on silicon. Between channels, a change in the insulator's conduction edge over the channel's valence edge was 0.68 eV off (root mean square), where 0.5 was allowed and predicting no change gives 0.70. A change of insulator was 0.69 eV off for electrons, against 0.64, and 0.87 for holes, against 0.92. Without silica, both were about twice as far off as predicting no change. Against internal photoemission, the conduction edges of insulators other than silica lay 0.5 eV too low on silicon, on average, and 0.5 eV too high on germanium. Barriers for holes were 0.7 eV too high on average, and Al₂O₃'s and HfO₂'s on silicon 0.9 to 2.3 eV too high. Nine of the alloy channels weren't compared, SiGe among them. The channel's gap, which the barrier for electrons subtracts, is unchecked, as are the density, the permittivity and the bonds.", "properties": {}}, "caveats": ["By our own rule, a cell is partly crystallised if its cations' strongest Bragg peak is over half a perfect crystal's. Glassy ones have 0.15 to 0.4 of it, and some lie between.", "The hybrid's gaps of these glasses can miss those of real films by about 2 eV either way. Silica's is 9.9 eV against a measured 8.9 (Afanas'ev and Stesmans, 2000)."], "quench_ps": 13.8, "partly_crystallised": false, "density_g_cm3": 2.962, "optical_permittivity_zz": 4.038, "gap_ev": {"r2scan": 3.729, "hse06": 4.833, "dielectric_dependent_pbe0": 5.578, "dielectric_dependent_pbe0_with_vibrations": 5.301}, "cations": {"Si": {"anions_around": 4.0, "median_bond_angstrom": 1.627}, "Ti": {"anions_around": 4.969, "median_bond_angstrom": 1.879}}, "largest_force_left_ev_angstrom": 0.059, "structure_from_learned_potential": {"lattice_angstrom": [[11.589, 0.0, 0.0], [0.0, 11.589, 0.0], [0.0, 0.0, 11.589]], "sites_fractional": [["Ti", 0.6203, 0.8958, 0.717], ["O", 0.2134, 0.3941, 0.8395], ["O", 0.8203, 0.4118, 0.0505], ["Ti", 0.8088, 0.842, 0.4689], ["Ti", 0.0768, 0.6328, 0.0054], ["Ti", 0.2233, 0.096, 0.9816], ["O", 0.6857, 0.8065, 0.571], ["Ti", 0.948, 0.4435, 0.1316], ["Ti", 0.4221, 0.0613, 0.1848], ["O", 0.0444, 0.4482, 0.002], ["Ti", 0.9094, 0.3212, 0.3677], ["O", 0.3534, 0.4885, 0.5804], ["O", 0.6439, 0.7704, 0.8071], ["Ti", 0.6834, 0.4777, 0.0792], ["Ti", 0.0309, 0.1539, 0.1814], ["Ti", 0.4252, 0.0374, 0.5179], ["Ti", 0.6935, 0.473, 0.329], ["O", 0.1411, 0.2305, 0.6235], ["Ti", 0.7897, 0.3013, 0.7411], ["O", 0.9765, 0.6081, 0.1436], ["O", 0.0567, 0.7787, 0.9985], ["O", 0.3665, 0.2826, 0.9965], ["O", 0.0468, 0.0181, 0.4845], ["Ti", 0.0626, 0.4314, 0.8338], ["O", 0.719, 0.5778, 0.2045], ["O", 0.6182, 0.3886, 0.1992], ["Si", 0.3203, 0.6541, 0.8865], ["O", 0.3516, 0.7899, 0.8972], ["O", 0.0929, 0.4679, 0.6638], ["O", 0.519, 0.9662, 0.8245], ["O", 0.5787, 0.5412, 0.6745], ["O", 0.4638, 0.3576, 0.7863], ["O", 0.7374, 0.3128, 0.3958], ["O", 0.8493, 0.7374, 0.3531], ["Ti", 0.0319, 0.9124, 0.6514], ["O", 0.5349, 0.9561, 0.1966], ["O", 0.5226, 0.5279, 0.3552], ["O", 0.3132, 0.0358, 0.2829], ["O", 0.9998, 0.318, 0.2141], ["Ti", 0.5011, 0.5156, 0.5326], ["O", 0.4914, 0.6873, 0.1919], ["O", 0.934, 0.1582, 0.3298], ["O", 0.8024, 0.1864, 0.8504], ["O", 0.3996, 0.4722, 0.1718], ["Ti", 0.0199, 0.3238, 0.601], ["O", 0.3894, 0.1128, 0.6528], ["O", 0.859, 0.454, 0.293], ["O", 0.1607, 0.1869, 0.0869], ["O", 0.7403, 0.9887, 0.7222], ["Si", 0.9289, 0.0884, 0.4541], ["O", 0.1194, 0.989, 0.9697], ["O", 0.6905, 0.2293, 0.6408], ["Si", 0.9243, 0.689, 0.7962], ["O", 0.5603, 0.8269, 0.0155], ["O", 0.3172, 0.6311, 0.3188], ["Ti", 0.1802, 0.9899, 0.3722], ["O", 0.8463, 0.6332, 0.6941], ["O", 0.9984, 0.7996, 0.7574], ["O", 0.255, 0.636, 0.7641], ["O", 0.9672, 0.3238, 0.7748], ["O", 0.6309, 0.8156, 0.3495], ["O", 0.1832, 0.9531, 0.6729], ["Ti", 0.63, 0.2446, 0.498], ["O", 0.0205, 0.5947, 0.8468], ["O", 0.4577, 0.6809, 0.507], ["O", 0.5365, 0.122, 0.4512], ["O", 0.7345, 0.7776, 0.1188], ["O", 0.5682, 0.3947, 0.989], ["Ti", 0.2243, 0.5594, 0.6346], ["Ti", 0.4708, 0.3447, 0.1122], ["Ti", 0.7482, 0.5247, 0.6377], ["Ti", 0.6951, 0.7377, 0.9509], ["O", 0.3647, 0.0196, 0.0312], ["O", 0.9353, 0.8309, 0.5489], ["Ti", 0.2321, 0.1015, 0.6547], ["Ti", 0.2993, 0.7428, 0.4279], ["O", 0.8616, 0.9365, 0.9363], ["Ti", 0.591, 0.8092, 0.1919], ["O", 0.9702, 0.0367, 0.7224], ["Ti", 0.8475, 0.042, 0.8196], ["O", 0.0248, 0.3798, 0.4529], ["O", 0.2065, 0.6767, 0.5358], ["O", 0.6973, 0.5371, 0.4841], ["Ti", 0.9811, 0.9282, 0.0362], ["O", 0.5329, 0.3604, 0.5112], ["O", 0.9419, 0.8515, 0.1705], ["Ti", 0.3322, 0.2954, 0.8495], ["O", 0.2657, 0.0685, 0.4927], ["O", 0.4686, 0.2102, 0.19], ["O", 0.5128, 0.9244, 0.5995], ["O", 0.2521, 0.1531, 0.8295], ["O", 0.8455, 0.7084, 0.9099], ["O", 0.4347, 0.5736, 0.8814], ["O", 0.9147, 0.2044, 0.5351], ["Ti", 0.5492, 0.4763, 0.8364], ["O", 0.9423, 0.0831, 0.0838], ["O", 0.819, 0.0016, 0.449], ["O", 0.845, 0.4038, 0.6157], ["Ti", 0.5436, 0.8076, 0.4818], ["Ti", 0.4476, 0.903, 0.9419], ["Si", 0.4319, 0.5781, 0.2582], ["O", 0.4031, 0.8789, 0.4313], ["O", 0.2327, 0.6169, 0.9899], ["O", 0.6496, 0.5909, 0.9642], ["O", 0.7138, 0.4287, 0.7897], ["O", 0.0951, 0.0296, 0.2508], ["O", 0.1862, 0.8364, 0.372], ["Ti", 0.8655, 0.7227, 0.2032]]}, "structure_after_r2scan": {"lattice_angstrom": [[11.788, -0.142, 0.259], [-0.142, 11.746, -0.34], [0.259, -0.34, 11.338]], "sites_fractional": [["Ti", 0.6237, 0.896, 0.7177], ["O", 0.2189, 0.3924, 0.842], ["O", 0.8229, 0.4084, 0.0444], ["Ti", 0.8219, 0.8505, 0.4783], ["Ti", 0.0789, 0.6412, 0.0175], ["Ti", 0.2068, 0.0908, 0.9754], ["O", 0.6866, 0.8153, 0.5593], ["Ti", 0.9422, 0.4453, 0.1323], ["Ti", 0.4082, 0.0617, 0.1699], ["O", 0.0473, 0.4495, 0.0079], ["Ti", 0.9041, 0.3373, 0.3716], ["O", 0.3618, 0.5003, 0.5761], ["O", 0.6707, 0.7719, 0.7917], ["Ti", 0.6872, 0.4744, 0.0682], ["Ti", 0.0227, 0.1525, 0.1939], ["Ti", 0.4269, 0.0394, 0.5247], ["Ti", 0.6941, 0.4738, 0.3256], ["O", 0.1516, 0.2367, 0.6204], ["Ti", 0.7963, 0.2857, 0.7035], ["O", 0.9662, 0.6127, 0.1457], ["O", 0.0654, 0.7839, 0.0117], ["O", 0.3662, 0.2859, 0.9961], ["O", 0.0518, 0.0327, 0.493], ["Ti", 0.0727, 0.4371, 0.8384], ["O", 0.7256, 0.5757, 0.1975], ["O", 0.6193, 0.3912, 0.1942], ["Si", 0.3255, 0.6487, 0.9055], ["O", 0.3496, 0.7854, 0.9244], ["O", 0.1111, 0.4719, 0.663], ["O", 0.5225, 0.9492, 0.84], ["O", 0.5845, 0.5439, 0.6834], ["O", 0.4618, 0.3575, 0.7815], ["O", 0.7339, 0.3159, 0.3807], ["O", 0.8306, 0.7458, 0.3527], ["Ti", 0.0384, 0.904, 0.6632], ["O", 0.4959, 0.9343, 0.1421], ["O", 0.5303, 0.5353, 0.3564], ["O", 0.3045, 0.0366, 0.2767], ["O", 0.9786, 0.3162, 0.2116], ["Ti", 0.5134, 0.5269, 0.5365], ["O", 0.4952, 0.6601, 0.1739], ["O", 0.9339, 0.1704, 0.3555], ["O", 0.8057, 0.1965, 0.8309], ["O", 0.3964, 0.4542, 0.1897], ["Ti", 0.0379, 0.3307, 0.6035], ["O", 0.384, 0.1226, 0.6601], ["O", 0.8622, 0.4684, 0.3025], ["O", 0.1484, 0.1836, 0.0904], ["O", 0.7381, 0.9944, 0.721], ["Si", 0.9338, 0.099, 0.4766], ["O", 0.0984, 0.989, 0.9548], ["O", 0.6859, 0.2195, 0.6136], ["Si", 0.9348, 0.6829, 0.8048], ["O", 0.5591, 0.7914, 0.995], ["O", 0.33, 0.6365, 0.3294], ["Ti", 0.1746, 0.9933, 0.374], ["O", 0.859, 0.6195, 0.7036], ["O", 0.0095, 0.7914, 0.7639], ["O", 0.2661, 0.6307, 0.7791], ["O", 0.9721, 0.3425, 0.7692], ["O", 0.6009, 0.8253, 0.327], ["O", 0.1848, 0.9561, 0.6721], ["Ti", 0.6194, 0.2475, 0.4787], ["O", 0.028, 0.5963, 0.8563], ["O", 0.4805, 0.6873, 0.5253], ["O", 0.5257, 0.1218, 0.4378], ["O", 0.7216, 0.7708, 0.1117], ["O", 0.5693, 0.3917, 0.9839], ["Ti", 0.2371, 0.5697, 0.6368], ["Ti", 0.4734, 0.3391, 0.11], ["Ti", 0.7556, 0.5164, 0.6391], ["Ti", 0.6998, 0.7279, 0.9368], ["O", 0.3453, 0.0257, 0.0214], ["O", 0.9459, 0.8297, 0.5524], ["Ti", 0.2271, 0.1056, 0.6535], ["Ti", 0.2886, 0.7563, 0.4298], ["O", 0.8472, 0.9449, 0.9369], ["Ti", 0.5741, 0.7948, 0.1704], ["O", 0.9711, 0.027, 0.734], ["Ti", 0.8422, 0.0484, 0.8218], ["O", 0.0323, 0.3678, 0.4493], ["O", 0.2141, 0.694, 0.5536], ["O", 0.6962, 0.5358, 0.4863], ["Ti", 0.9653, 0.9254, 0.0312], ["O", 0.5347, 0.3663, 0.5058], ["O", 0.9191, 0.8513, 0.1652], ["Ti", 0.3317, 0.2936, 0.8478], ["O", 0.2723, 0.0654, 0.4924], ["O", 0.4752, 0.2024, 0.1769], ["O", 0.5224, 0.9382, 0.6], ["O", 0.2375, 0.1568, 0.83], ["O", 0.8578, 0.7149, 0.923], ["O", 0.4388, 0.5724, 0.8952], ["O", 0.9187, 0.2, 0.5828], ["Ti", 0.5496, 0.4752, 0.8339], ["O", 0.9335, 0.0742, 0.1012], ["O", 0.8301, 0.0058, 0.4643], ["O", 0.8497, 0.4025, 0.5849], ["Ti", 0.5441, 0.8151, 0.479], ["Ti", 0.4501, 0.8954, 0.9655], ["Si", 0.4362, 0.5701, 0.2631], ["O", 0.3954, 0.8766, 0.4449], ["O", 0.232, 0.6131, 0.0075], ["O", 0.6654, 0.5767, 0.9433], ["O", 0.7166, 0.4131, 0.7636], ["O", 0.0886, 0.0333, 0.2586], ["O", 0.1798, 0.8392, 0.3708], ["Ti", 0.8476, 0.7214, 0.1978]]}, "run_times": ["r²SCAN and HSE06 on the channel's crystal in our DFT code (8 atoms): 9 s on 16 vCPUs (AMD EPYC).", "melt and quench of the insulator on the channel with PET-MAD, 10 runs (234 atoms): 900 to 1,662 s each on 16 vCPUs (AMD EPYC, Intel Xeon).", "r²SCAN relaxation of the stack in our DFT code, 10 runs (234 atoms): 97 to 421 s each on 16 vCPUs (AMD EPYC, Intel Xeon).", "melt, quench and vibrations of the glass with PET-MAD, on its energy's gradient, 6 runs (108 atoms): 4,303 to 5,772 s each on 4 vCPUs (AMD EPYC).", "r²SCAN relaxation of the glass in our DFT code, 6 runs (108 atoms): 199 to 371 s each on 16 vCPUs (AMD EPYC, Intel Xeon).", "levels of the glass in our DFT code, once with HSE06 and twice with dielectric-dependent PBE0, 6 runs (108 atoms): 349 to 1,099 s each on 16 vCPUs (AMD EPYC, Intel Xeon)."]}